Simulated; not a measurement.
{"formula": "HgIn4P4S", "space_group": "R3m", "property": "surface energy and band edges", "of": {"face": "(1 0 -1 1)", "terminations": ["half a plane of In, with S at 0.55 Å beneath it as cut", "half a plane of In, with P at 0.18 Å and Hg at 0.73 Å beneath it as cut"]}, "method": {"name": "r²SCAN+rVV10 on a slab", "program": "dft"}, "notes": ["The cut leaves half of one plane on each side, and a face that ends in a whole plane can have very different values.", "The cut breaks 7.0 In–P (2.54 to 2.55 Å) and 2.8 Hg–S (2.63 Å) bonds per nm², for the two new faces together.", "The slab's two sides differ, so its energy and stress are their means, and any pair of numbers is in the order of the terminations.", "The slab is bare and stoichiometric. A learned potential (PET-OMat) chose its cut.", "The values leave out spin–orbit coupling.", "The remaining notes are on the crystal's structure and ground state.", "Without spin–orbit coupling, a narrow gap in r²SCAN+rVV10 of a compound of Sb, Te, Hg or Tl can be too wide as well as too narrow."], "caution": "Some of these results are doubtful; see the notes after them.", "structure": {"cell": {"a": 4.158, "c": 51.099}, "sites": [["Hg", "3a", 0, 0, 0], ["In", "3a", 0, 0, 0.1974], ["In", "3a", 0, 0, 0.3976], ["In", "3a", 0, 0, 0.5969], ["In", "3a", 0, 0, 0.7975], ["P", "3a", 0, 0, 0.0481], ["P", "3a", 0, 0, 0.2474], ["P", "3a", 0, 0, 0.4477], ["P", "3a", 0, 0, 0.8475], ["S", "3a", 0, 0, 0.6455]], "relaxed_in": "r²SCAN+rVV10", "starting_structure": "a calculated one, made by putting other elements into a structure from the Materials Project or the Crystallography Open Database and relaxing it with the learned potential PET-OMat", "slab": {"atoms": 100, "thickness_A": 18.0, "surface_cell": {"a": 8.32, "b": 17.2, "gamma": 96.9}}}, "values": {"mean_surface_energy_J_per_m2": null, "ionisation_energy_eV": null, "electron_affinity_eV": null}, "ground_state": {"method": "r²SCAN+rVV10", "program": "dft", "energy_above_hull_meV_per_atom": 26, "magnetic_order": "none"}, "notes_on_the_results": {"notes": ["As cut, the slab seems to have an electric field inside, from a polar cut or from charge that passes between its sides, and it wasn't relaxed. Another termination of this face needn't have one. Such a field tilts a slab's levels, and makes its energy depend on its thickness. So its figures are unreliable, and none is given as a value."], "on_the_method": {"known_error": "None applies, since it gives no value."}}, "run_times": {"this_property": ["The learned potential PET-OMat, first guess at the structure, which DFT may not use (10 atoms): 15 s on 4 vCPUs (AMD EPYC).", "The learned potential PET-OMat, screening and relaxations of candidate slabs, 5 runs (at most 128 atoms): from 35 s (1 face) to 7.9 min (14 faces) on 16 vCPUs, summing to 13 min.", "r²SCAN+rVV10 relaxation in a fixed cell, 4 runs (cell with vacuum): from 65 s (50 atoms, 6 k-points, 5 steps) to 2.7 min (80 atoms, 6 k-points, 7 steps) on 16 vCPUs (AMD EPYC), summing to 7.5 min.", "r²SCAN+rVV10 single point, 30 runs: from 16 s (10 atoms, 119 k-points) to 14 min (100 atoms, 28 k-points, cell with vacuum) on 16 vCPUs (AMD EPYC), summing to 77 min.", "r²SCAN+rVV10 single point (10 atoms, 136 k-points): 42 s on 4 vCPUs (AMD EPYC).", "r²SCAN+rVV10 single point with band energies, 2 runs (80 atoms, cell with vacuum): 2.6 min (7 k-points, bands at 15 k-points) and 3.5 min (8 k-points, bands at 17 k-points) on 16 vCPUs (AMD EPYC).", "r²SCAN+rVV10 single point with band energies (10 atoms, 100 k-points, bands at 1 k-point): 13 s on 4 vCPUs (AMD EPYC).", "HSE06 single point with band energies (10 atoms, 100 k-points, bands at 1 k-point): 56 s on 16 vCPUs (AMD EPYC).", "HSE06 single point, 2 runs (50 atoms, cell with vacuum): 18 min (3 k-points) and 41 min (4 k-points) on 16 vCPUs (AMD EPYC).", "Together these used 44 vCPU-hours.", "These runs were for 9 cuts of its faces together."]}}